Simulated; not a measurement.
{"formula": "MnFe3(PO4)4", "space_group": "Pc", "property": "orbital make-up of the electronic states", "method": {"name": "r²SCAN+U (U = 1.7 eV on Mn and 2.5 eV on Fe), with Löwdin's projections of the states", "program": "our DFT code", "known_error": "In our tests on eleven compounds of Cr to Ni, VASP's U, which acts on other orbitals than our DFT code's, gave the d states 1 to 9 points more of the valence edge, in one made the lowest empty state another band's, and moved the d states' centre up by up to 0.4 eV and the anion's p down by up to 0.6 in the five where those were compared, while another choice of orbitals often changes a share by 10 to 60% of itself."}, "notes": ["Our DFT code projects the states on free atoms' orbitals, made orthogonal by Löwdin's method, and our own script averages over energy, so counts and shares are approximate.", "A shell's centre is the mean energy of the middle 80% of its filled states, over all its element's atoms, and its marks are the means around their 10% and 90% points. Its count includes its share of the bonds, so a formally empty shell has one too.", "What a shell has below the lowest energy that is counted, as in the 2s bands of N, O and F, is left out, so its count can be short.", "Energies are from the valence-band top, and states are counted down to −12 eV. A shell may have gaps between its marks, so its centre is a mean and needn't be a level. Weight in a distant band can pull a mark far out, and the centre too.", "The U lowers the filled states of the shell that it acts on and raises the empty ones, so these figures depend on its size.", "The shares of the highest filled and the lowest empty state are means over any states that are degenerate with them. Those within 0.3 eV can differ, since a flatter band nearby can outweigh that state.", "The rest of the states lies in shells that aren't named, such as most elements' outer s, or in no orbital, as between the atoms. Most metals' empty p shells aren't projected on, so their neighbours' counts and shares take in part of that weight.", "The remaining notes are on the crystal's structure and ground state.", "In our tests on oxides, the gap in r²SCAN with a U missed measured ones by 0.5 eV on average, and was about as often too wide as too narrow.", "r²SCAN+U can choose the wrong magnetic order, or give one to a crystal that really has none."], "caution": "The crystal's structure or ground state is in some doubt; see the notes after the results.", "values": {"filled_shells": {"Mn 3d": {"electrons_per_atom": 4.9, "centre_eV": -3.24, "lower_mark_eV": -5.9, "upper_mark_eV": -0.7}, "Fe 3d": {"electrons_per_atom": 5.6, "centre_eV": -5.91, "lower_mark_eV": -7.6, "upper_mark_eV": -2.0}, "P 3p": {"electrons_per_atom": 1.0, "centre_eV": -5.34, "lower_mark_eV": -7.1, "upper_mark_eV": -2.6}, "O 2p": {"electrons_per_atom": 5.1, "centre_eV": -3.19, "lower_mark_eV": -6.9, "upper_mark_eV": -0.8}}, "shares_within_0.3_eV_of_the_valence_band_top_percent": {"O 2p": 69, "Mn 3d": 23, "Fe 3d": 5, "the rest": 3}, "shares_within_0.3_eV_of_the_conduction_band_bottom_percent": {"Mn 3d": 53, "O 2p": 30, "Fe 3d": 7, "P 3p": 1, "the rest": 8}, "shares_of_the_highest_filled_state_percent": {"O 2p": 68, "Mn 3d": 27, "Fe 3d": 2, "the rest": 3}, "shares_of_the_lowest_empty_state_percent": {"Mn 3d": 53, "O 2p": 30, "Fe 3d": 7, "P 3p": 1, "the rest": 9}}, "structure": {"cell": {"a": 7.572, "b": 9.8, "c": 7.562, "beta": 101.16}, "sites": [["Mn", "2a", 0.0093, 0.0339, 0.009], ["Fe", "2a", 0.2013, 0.4759, 0.6955], ["Fe", "2a", 0.5038, 0.025, 0.492], ["Fe", "2a", 0.7018, 0.4752, 0.1974], ["P", "2a", 0.2745, 0.1525, 0.7664], ["P", "2a", 0.4248, 0.3447, 0.4199], ["P", "2a", 0.7751, 0.1556, 0.2721], ["P", "2a", 0.9261, 0.343, 0.921], ["O", "2a", 0.0813, 0.3671, 0.0766], ["O", "2a", 0.1159, 0.1265, 0.612], ["O", "2a", 0.249, 0.0811, 0.9437], ["O", "2a", 0.25, 0.4214, 0.4477], ["O", "2a", 0.3012, 0.3046, 0.7916], ["O", "2a", 0.3912, 0.1937, 0.39], ["O", "2a", 0.4499, 0.0795, 0.7377], ["O", "2a", 0.4537, 0.4193, 0.2441], ["O", "2a", 0.5805, 0.3696, 0.5749], ["O", "2a", 0.621, 0.1318, 0.1141], ["O", "2a", 0.7424, 0.0838, 0.4464], ["O", "2a", 0.7503, 0.4165, 0.9491], ["O", "2a", 0.8053, 0.3081, 0.3015], ["O", "2a", 0.8969, 0.19, 0.8908], ["O", "2a", 0.9512, 0.0832, 0.2437], ["O", "2a", 0.9539, 0.4168, 0.7449]], "relaxed_in": "r²SCAN+U (U = 1.7 eV on Mn and 2.5 eV on Fe)", "starting_structure": "a calculated one from the Materials Project"}, "ground_state": {"method": "r²SCAN+U", "program": "our DFT code", "energy_above_hull_meV_per_atom": 7, "magnetic_order": "antiferromagnetic"}, "notes_on_the_results": {"notes": ["The remaining notes are on the crystal's structure and ground state.", "The electrons with a U may settle in several states, and this is the lowest that a search found in this cell."]}, "run_times": {"this_property": ["Our DFT code, r²SCAN+U single point with density of states (48 atoms, 48 k-points, 384-point k-mesh for the density of states, spin-polarised): 26 min on 16 vCPUs (Intel Xeon)."]}}